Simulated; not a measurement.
{"formula": "Gd2Te3", "space_group": "Pnma", "property": "Bader charges", "method": {"name": "r²SCAN+rVV10, with Bader's analysis of the density", "program": "our DFT code", "known_error": "In our tests on over 100 crystals, our DFT code's and VASP's mean charges of an element differed by 0.01 e in the median, and by about 0.3 e at most, in perchlorates, where our DFT code's match a calculation with all the electrons."}, "notes": ["Sites are numbered by element in the order of the structure's list, and are given only where an element's atoms differ by 0.05 e or more.", "A Bader charge is not an oxidation state: in a salt it's usually smaller, and in an alloy it also counts how the atoms share the space.", "Our own script averages the atoms' charges, and gives any maximum of the density on a bond between two like atoms of a non-metal or metalloid to those atoms.", "The values leave out spin–orbit coupling.", "The remaining notes are on the crystal's structure and ground state.", "The ground state's band edges weren't searched for again with spin–orbit coupling, so its gap with that may be too wide. The ground state's two gaps alone don't show whether spin–orbit coupling has inverted the bands.", "With spin–orbit coupling a gap in r²SCAN+rVV10 is usually too narrow, unless the bands are inverted, so it needn't be nearer the real one than the gap without.", "r²SCAN+rVV10 can choose the wrong magnetic order, or give one to a crystal that really has none."], "caution": "The crystal's structure or ground state is in some doubt; see the notes after the results.", "values": {"mean_charges_e": {"Gd": 1.72, "Te": -1.15}, "charges_of_unlike_sites_e": {"Te1": -1.16, "Te2": -1.11, "Te3": -1.17}, "mean_basin_volumes_Å3": {"Gd": 18.8, "Te": 38.7}}, "structure": {"cell": {"a": 12.03, "b": 4.312, "c": 11.856}, "sites": [["Gd", "4c", 0.0167, 0.25, 0.1877], ["Gd", "4c", 0.1954, 0.25, 0.4987], ["Te", "4c", 0.1184, 0.25, 0.9434], ["Te", "4c", 0.276, 0.25, 0.1961], ["Te", "4c", 0.4564, 0.25, 0.8758]], "relaxed_in": "r²SCAN+rVV10", "starting_structure": "a calculated one from the Materials Project"}, "ground_state": {"method": "r²SCAN+rVV10", "program": "our DFT code", "energy_above_hull_meV_per_atom": 0, "magnetic_order": "antiferromagnetic", "kind_of_order_is_decided_in_this_method": false}, "notes_on_the_results": {"notes": ["The remaining notes are on the crystal's structure and ground state.", "The magnetic order is undecided, since the lowest states are too close to rank with confidence.", "The gap depends on the order: in r²SCAN+rVV10 and on the same k-points, another state, with a net moment of 3.5 μB per formula unit, has a gap that is 0.08 eV narrower.", "In r²SCAN+rVV10, a gap as narrow as this crystal's is often half the real one, or less."]}, "run_times": {"this_property": ["Our DFT code, r²SCAN+rVV10 single point with Bader charges (20 atoms, 84 k-points, spin-polarised): 2.7 min on 16 vCPUs (AMD EPYC)."]}}